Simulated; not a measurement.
{"formula": "Cu2Al2Te3S", "space_group": "C2", "property": "doping limits", "method": {"name": "r²SCAN+rVV10 supercells of the charged native defects, at one k-point, corrected for their size, and set against HSE06's band edges", "program": "VASP 6.6.1, with our DFT code for the band edges and the permittivity, and pydefect 0.10.1 for the correction", "known_error": "Where two crystals' limits differed by 0.75 eV or more, the one with the lower value had reached the higher measured carrier density in 26 of 26 p-type pairs, mostly against three oxides, and 36 of 47 n-type ones, and in wide gaps the limits can be too hopeful by 0.7 eV or more."}, "notes": ["The limits are from vacancies of Cu, Al, Te and S; interstitial Cu, Al, Te and S; the antisites S on Cu, S on Al, Te on Cu, Te on Al, Cu on S, Cu on Te, Al on S, Al on Te, Al on Cu and Cu on Al. Net charges are in brackets, with any spin. With its electrons paired, each is taken at its usual charges, or, if it has none, at growing charges of both signs, up to one that is too great for it, and beyond 4 only as far as its ions' full charges lead. Unpaired electrons are tried where one of those states has a level for them. A listed state needn't be the defect's stable one anywhere in the gap, and at a high charge may include carriers that the host traps beside it. The supercell has 48 atoms, and its images lie 10.9 Å apart. There, at one mean-value k-point, away from Γ, VASP relaxed 114 defect structures with PBEsol, and then, with r²SCAN+rVV10, each defect's best at each charge that it held. A relaxation stops, often at its first step in the second functional, once it is predicted to gain under 4 meV more in the first or 8 meV in the second, and that gain is counted. One that runs out of steps may have up to 50 meV left. The size correction (after Kumagai and Oba) uses a static permittivity of 9.6 to 10.1 by axis.", "A limit is the Fermi level at which the first of these native defects costs nothing, and says nothing of whether a dopant dissolves or is shallow.", "The remaining notes are on the crystal's structure and ground state.", "r²SCAN+rVV10 puts Cu's and Ag's filled d levels too high, so such a compound's gap is typically 0.6 to 1.1 eV too narrow, and can close."], "structure": {"cell": {"a": 12.879, "b": 5.823, "c": 5.836, "beta": 116.21}, "sites": [["Cu", "4c", 0.1137, 0, 0.8369], ["Al", "4c", 0.1178, 0.4522, 0.387], ["Te", "2a", 0, 0.7277, 0], ["Te", "4c", 0.2496, 0.7212, 0.7611], ["S", "2b", 0, 0.229, 0.5]], "relaxed_in": "r²SCAN+rVV10", "starting_structure": "a calculated one from the Open Quantum Materials Database"}, "values": {"host_band_gap_eV": 2.06, "p_type_limit_above_valence_band_eV": -0.15, "n_type_limit_below_conduction_band_eV": 1.14, "growth_for_these_limits": "the only one that competing phases leave"}, "ground_state": {"method": "r²SCAN+rVV10", "program": "our DFT code", "energy_above_hull_meV_per_atom": 33, "magnetic_order": "none"}, "notes_on_the_results": {"notes": ["Aligned by the mean electrostatic potential, HSE06's valence-band top lies 0.55 eV below r²SCAN+rVV10's, and its conduction-band bottom 0.09 eV above r²SCAN+rVV10's, whose gap is 1.42 eV with the supercell's settings. These values leave out spin–orbit coupling, which narrows the ground state's gap by 0.07 eV. The chemical potentials are bounded by the crystal's competing phases, calculated in our DFT code with r²SCAN+rVV10 at 0 K. Any lower form of its own formula is ignored. These energies put the crystal 33 meV per atom above its competing phases of other formulas, so it is taken as level with them, which narrows the chemical potentials' range or fixes them.", "p-type limit: −0.15 eV, counted from the valence-band top into the gap, and so inside the band. Only with the Fermi level there would Al on Cu (2+) cost nothing. By HSE06's edges that is too near the edge to tell whether p-type doping is hindered. This is with chemical potentials, counted from the elements at 0 K, of 0.00 eV for Cu, −1.20 eV for Al, −0.19 eV for Te and −1.34 eV for S, in equilibrium with elemental Cu, solid Cu₇Te₄ from OQMD, solid CuAl₅S₈ from the Materials Project and solid CuAlTe₂ from the Materials Project. The limit depends on how stable solid Cu₇Te₄ really is, for which only a predicted structure was used.", "In that growth, with the Fermi level at the valence-band top, the formation energies, in the order in which the donors would pin it, are 0.29 eV for Al on Cu (2+), 0.38 eV for interstitial Cu (+), 1.95 eV for interstitial Al (3+), 1.83 eV for the Te vacancy (2+), 2.07 eV for interstitial Al (2+, spin 1/2), 3.41 eV for Te on Cu (3+), 2.61 eV for Te on Cu (2+, spin 1/2), 4.18 eV for Al on S (3+), 4.69 eV for Al on Te (3+), 1.62 eV for Al on Cu (+, spin 1/2), 1.63 eV for Te on Al (+), 3.62 eV for Al on S (2+, spin 1/2), 3.84 eV for Al on Te (2+, spin 1/2), 1.93 eV for Cu on S (+), 1.97 eV for Te on Cu (+), 2.30 eV for Cu on Te (+), 2.90 eV for S on Cu (+), 2.95 eV for the Te vacancy (+, spin 1/2), 3.11 eV for S on Al (+), 3.34 eV for Al on Te (+) and 3.38 eV for Al on S (+). Where a defect costs more at a greater charge, by these energies it never takes that charge with the Fermi level in the gap. Al on Cu (2+) has 1 S at 2.34 Å and 3 Te at 2.61 Å, where Cu had 1 S at 2.29 Å and 3 Te at 2.56 to 2.61 Å.", "n-type limit: 1.14 eV, counted from the conduction-band bottom into the gap. With the Fermi level there, the Cu vacancy (−) costs nothing. This is in the same growth.", "In that growth, with the Fermi level at the conduction-band bottom, the formation energies, in the order in which the acceptors would pin it, are −1.14 eV for the Cu vacancy (−), −1.70 eV for Cu on Al (2−), −0.79 eV for Cu on Al (−, spin 1/2), −1.46 eV for the Al vacancy (3−), −0.33 eV for the Al vacancy (2−, spin 1/2), 1.08 eV for the S vacancy (2−), 1.08 eV for interstitial S (2−), 1.75 eV for the S vacancy (3−, spin 1/2), 1.53 eV for the Te vacancy (2−), 2.31 eV for Cu on S (3−), 3.20 eV for Cu on S (4−, spin 1/2), 2.72 eV for Cu on Te (3−), 3.75 eV for Cu on Te (4−, spin 1/2), 2.09 eV for Cu on S (2−, spin 1/2), 2.20 eV for Cu on Te (2−, spin 1/2), 2.41 eV for interstitial Te (2−), 3.70 eV for Al on Te (3−), 3.83 eV for Al on S (3−), 1.36 eV for the S vacancy (−, spin 1/2), 1.52 eV for interstitial S (−, spin 1/2), 3.20 eV for Al on Te (2−, spin 1/2), 1.61 eV for the Te vacancy (−, spin 1/2), 3.40 eV for Al on S (2−, spin 1/2), 1.82 eV for Cu on Te (−), 1.99 eV for Cu on S (−), 2.82 eV for interstitial Te (−, spin 1/2), 3.25 eV for Al on Te (−) and 3.52 eV for Al on S (−, spin 1). Where a defect costs more at a greater charge, by these energies it never takes that charge with the Fermi level in the gap. Around the Cu vacancy (−), its nearest S (at first 2.29 Å away) moves about 0.05 Å outwards, and its 3 nearest Te (at first 2.56 to 2.61 Å away) move about 0.1 Å inwards.", "The S vacancy (2+), the S vacancy (+), S on Cu (3+), S on Cu (2+), S on Al (3+), S on Al (2+), Te on Al (3+), Te on Al (2+), Cu on S (3+), Cu on S (2+), Cu on Te (3+), Cu on Te (2+), Al on S (5+), Al on S (4+), Al on Te (5+) and Al on Te (4+) are left out, since each doesn't hold that charge here, and takes electrons from the valence band or from distant atoms. Whether a defect holds a charge was tested only in PBEsol or r²SCAN, so a state that is left out might be held with the Fermi level between r²SCAN's band edge and HSE06's. The p-type limit lies beyond r²SCAN's own band edge, so such a state could pin the Fermi level sooner. A hole or an electron in a wide orbital that is made of a band's own states is taken to move with that band's edge from r²SCAN to HSE06. The formation energies above include that change, which is 1.10 eV for Te on Cu (3+), 0.55 eV for Te on Cu (2+, spin 1/2), 1.10 eV for Al on S (3+), 0.55 eV for Al on S (2+, spin 1/2), 1.10 eV for Al on Te (3+), 0.55 eV for Al on Te (2+, spin 1/2), 0.09 eV for the S vacancy (3−, spin 1/2), 0.55 eV for the Al vacancy (2−, spin 1/2) and 0.09 eV for Cu on Te (4−, spin 1/2)."]}, "run_times": {"this_property": ["Our DFT code, r²SCAN single point, 2 runs (8 atoms): 8 s (48 k-points) and 55 s (200 k-points) on 4 vCPUs.", "Our DFT code, r²SCAN single point with band energies, 3 runs (8 atoms): from 7 s (48 k-points, bands at 20 k-points) to 31 s (48 k-points, bands at 106 k-points) on 4 vCPUs, summing to 51 s.", "Our DFT code, HSE06 single point with band energies (8 atoms, 75 k-points, bands at 3 k-points): 91 s on 16 vCPUs (AMD EPYC).", "Our DFT code, r²SCAN DFPT Γ-point phonons, permittivity and Born charges with their ground state (8 atoms, 128 k-points, further k-points of its own for the field's response): 1.9 min on 16 vCPUs (AMD EPYC).", "pydefect, finite-size charge corrections, 165 runs: 1 to 3 s each on 4 vCPUs, summing to 6.1 min.", "Its runs, timed or not, include those on the perfect crystal, and any on an element, but not those behind its hull of competing phases."]}}